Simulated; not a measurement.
{"formula": "Pd", "space_group": "Fm-3m", "property": "sound speeds, the Debye temperature, and rough estimates of the thermal conductivity", "method": {"name": "Christoffel's equation for sound, starting from the crystal as relaxed in rVV10", "program": "VASP 6.6.1", "run_in": "rVV10", "by_quantity": ["Debye temperature, longitudinal speed of sound, transverse speed of sound: rVV10, from the elastic constants"], "in_general": "The elastic constants, from strained cells in the ground state's own method, give the speeds and the Debye temperature. Cahill's model gives the conductivity of a glass, and Slack's formula a rough one for the crystal, with no scattering calculated and the anharmonicity guessed from Poisson's ratio. In our test on 51 measured crystals, with r²SCAN's elastic constants, Slack's was typically off by a factor of 2.6, either way. The ground state's own program gives the stresses. Our own scripts fit the elastic constants to them, and apply the published formulas."}, "structure": {"cell": {"a": 3.981}, "sites": [["Pd", "4a", 0, 0, 0]], "relaxed_in": "rVV10", "starting_structure": "a measured one from the Crystallography Open Database"}, "values": {"longitudinal_sound_speed_of_a_polycrystal_in_km/s": 4.4, "shear_sound_speed_of_a_polycrystal_in_km/s": 1.98, "Debye_mean_of_the_sound_speeds_in_km/s": 2.19, "highest_sound_speed_in_any_direction_in_km/s": 4.74, "lowest_sound_speed_in_any_direction_in_km/s": 1.39, "acoustic_impedance_of_a_polycrystal_in_MRayl": 49.3, "Debye_temperature_from_the_elastic_constants_in_K": 260, "least_lattice_thermal_conductivity_at_300_K_by_Cahill's_model_in_W/(m_K)": 0.69, "lattice_thermal_conductivity_at_300_K_by_Slack's_formula_in_W/(m_K)": null}, "notes_on_the_results": {"notes": ["Sound, from the elastic constants by VASP's rVV10: in a polycrystal 4.40 km/s lengthwise and 1.98 in shear, from a bulk modulus of 159 GPa, a shear modulus of 43.7 GPa and a density of 11.20 g/cm³. Its acoustic impedance is 49.3 MRayl.", "The three waves' speeds in km/s are 4.09, 2.50 and 2.50 along a. Over all directions they range from 1.39 to 4.74.", "Debye temperature: 260 K, from a mean speed of 2.19 km/s, which is over the single crystal's directions and weights the slowest waves most.", "Cahill's model gives 0.69 W/(m K) at 300 K for the conductivity that its lattice would have as a glass, which is roughly the least that it could have.", "In rVV10 it is a metal, whose electrons carry and scatter heat, so Slack's estimate is left out."]}, "run_times": {"this_calculation": ["The learned potential PET-OMat, finite-difference Hessian to precondition DFT's relaxation, 3 runs (1 atom): 1 s each on 4 vCPUs (AMD EPYC), summing to 3 s.", "VASP, rVV10 relaxation in a fixed cell for the elastic constants, 3 runs (1 atom, 29×29×29 k-mesh, spin-polarised, 1 step): 55 s to 3.4 min each on 16 vCPUs (Intel Xeon), summing to 7.7 min.", "Together these used 2.0 vCPU-hours."]}}